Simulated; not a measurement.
{"formula": "MgZn3S4", "space_group": "Pm", "property": "infrared spectrum", "method": {"name": "r²SCAN, from the harmonic vibrations at Γ and the Born charges", "program": "dft", "known_error": "In our tests of r²SCAN on 200 measured infrared and Raman lines of 41 crystals, half of the frequencies were within 1.6% and nine in ten within 7%, soft ones worst, but no intensity was compared with a measurement."}, "notes": ["By symmetry, the optical modes are 14A′ + 7A″, seen in both Raman and infrared spectra.", "Only a few kinds of bond are examined in naming a mode's motion, so it may also stretch others.", "The lines are at their harmonic, transverse frequencies. Stability away from Γ wasn't calculated. Intensities are areas, averaged over directions and for a mole of the formula as it's written. A relative one has the largest as 100. Brackets give the direction of the field that is absorbed. Only the main shares of the kinetic energy are given.", "The remaining notes are on the crystal's structure and ground state.", "The gap in r²SCAN is typically 20 to 30% too narrow, by our tests."], "caution": "Some of these results are doubtful; see the notes after them.", "values": {"infrared_active_lines": 21, "strongest_line_cm-1": 263, "its_intensity_km_per_mol": 417, "total_intensity_km_per_mol": 2402, "highest_polar_longitudinal_frequency_cm-1": 400, "lines": [{"frequency_cm-1": 69, "symmetry": "A″ (∥ b)", "relative_intensity": 0, "raman_active": true, "kinetic_energy": "Zn 75%, S 25%"}, {"frequency_cm-1": 75, "symmetry": "A′ (⊥ b)", "relative_intensity": 0, "raman_active": true, "kinetic_energy": "Zn 62%, S 30%"}, {"frequency_cm-1": 78, "symmetry": "A″ (∥ b)", "relative_intensity": 0, "raman_active": true, "kinetic_energy": "Zn 53%, S 32%"}, {"frequency_cm-1": 100, "symmetry": "A″ (∥ b)", "relative_intensity": 0, "raman_active": true, "kinetic_energy": "Zn 43%, S 33%, Mg 24%"}, {"frequency_cm-1": 102, "symmetry": "A′ (⊥ b)", "relative_intensity": 0, "raman_active": true, "kinetic_energy": "Zn 74%, S 21%"}, {"frequency_cm-1": 126, "symmetry": "A′ (⊥ b)", "relative_intensity": 0, "raman_active": true, "kinetic_energy": "Zn 68%, S 18%"}, {"frequency_cm-1": 183, "symmetry": "A′ (⊥ b)", "relative_intensity": 0, "raman_active": true, "kinetic_energy": "Zn 90%"}, {"frequency_cm-1": 212, "symmetry": "A′ (⊥ b)", "relative_intensity": 6, "raman_active": true, "kinetic_energy": "Zn 57%, S 24%, Mg 19%"}, {"frequency_cm-1": 227, "symmetry": "A′ (⊥ b)", "relative_intensity": 12, "raman_active": true, "kinetic_energy": "Zn 52%, S 31%, Mg 17%"}, {"frequency_cm-1": 262, "symmetry": "A′ (⊥ b)", "relative_intensity": 97, "raman_active": true, "kinetic_energy": "S 71%, Zn 29%", "motion": "stretches Zn–S"}, {"frequency_cm-1": 263, "symmetry": "A″ (∥ b)", "relative_intensity": 100, "raman_active": true, "kinetic_energy": "S 71%, Zn 29%", "motion": "stretches Zn–S"}, {"frequency_cm-1": 274, "symmetry": "A″ (∥ b)", "relative_intensity": 18, "raman_active": true, "kinetic_energy": "S 75%, Zn 25%", "motion": "stretches Zn–S"}, {"frequency_cm-1": 275, "symmetry": "A′ (⊥ b)", "relative_intensity": 100, "raman_active": true, "kinetic_energy": "S 74%, Zn 23%", "motion": "stretches Zn–S"}, {"frequency_cm-1": 287, "symmetry": "A″ (∥ b)", "relative_intensity": 19, "raman_active": true, "kinetic_energy": "S 81%, Zn 18%", "motion": "stretches Zn–S"}, {"frequency_cm-1": 300, "symmetry": "A′ (⊥ b)", "relative_intensity": 21, "raman_active": true, "kinetic_energy": "S 88%", "motion": "stretches Zn–S"}, {"frequency_cm-1": 304, "symmetry": "A′ (⊥ b)", "relative_intensity": 46, "raman_active": true, "kinetic_energy": "S 80%"}, {"frequency_cm-1": 316, "symmetry": "A′ (⊥ b)", "relative_intensity": 6, "raman_active": true, "kinetic_energy": "S 90%", "motion": "stretches Zn–S"}, {"frequency_cm-1": 329, "symmetry": "A′ (⊥ b)", "relative_intensity": 0, "raman_active": true, "kinetic_energy": "S 96%", "motion": "stretches Zn–S"}, {"frequency_cm-1": 360, "symmetry": "A′ (⊥ b)", "relative_intensity": 67, "raman_active": true, "kinetic_energy": "Mg 57%, S 43%", "motion": "stretches Mg–S"}, {"frequency_cm-1": 363, "symmetry": "A′ (⊥ b)", "relative_intensity": 37, "raman_active": true, "kinetic_energy": "S 53%, Mg 46%", "motion": "stretches Mg–S"}, {"frequency_cm-1": 370, "symmetry": "A″ (∥ b)", "relative_intensity": 47, "raman_active": true, "kinetic_energy": "Mg 54%, S 46%", "motion": "stretches Mg–S"}]}, "structure": {"cell": {"a": 6.308, "b": 3.856, "c": 6.694, "beta": 90.03}, "sites": [["Mg", "1a", 0, 0, 0], ["Zn", "1a", 0.4992, 0, 0.6632], ["Zn", "1b", 0.4993, 0.5, 0.17], ["Zn", "1b", 1, 0.5, 0.5004], ["S", "1a", 0.1276, 0, 0.6577], ["S", "1a", 0.6125, 0, 0.9988], ["S", "1b", 0.1301, 0.5, 0.1768], ["S", "1b", 0.6271, 0.5, 0.5006]], "relaxed_in": "r²SCAN", "starting_structure": "a calculated one from the Alexandria database"}, "ground_state": {"method": "r²SCAN", "program": "dft", "energy_above_hull_meV_per_atom": 19, "magnetic_order": "none"}, "notes_on_the_results": {"notes": ["The second strongest line, at 275 cm⁻¹, is 100% as strong as the strongest, so a small error could make them change places.", "The Born charges, as means over directions and each element's atoms, are 1.95 for Mg, 1.97 for Zn and −1.97 for S."]}, "run_times": {"this_property": ["r²SCAN DFPT Γ-point phonons, permittivity and Born charges with their ground state (8 atoms, 90 k-points, further k-points of its own for the field's response): 26 s on 16 vCPUs (AMD EPYC)."]}}